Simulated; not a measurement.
{"material": "Si₀.₅₆₂₅Ge₀.₄₃₇₅/Si₀.₃₄₃₇₅Ge₀.₆₂₅Sn₀.₀₃₁₂₅ on Si₀.₅Ge₀.₅(001)", "family": "junctions of silicon, germanium and tin", "design": {"substrate": "Si0.5Ge0.5", "face": "001", "first": "Si0.5625Ge0.4375", "second": "Si0.34375Ge0.625Sn0.03125"}, "junction": "Si₀.₅₆₂₅Ge₀.₄₃₇₅/Si₀.₃₄₃₇₅Ge₀.₆₂₅Sn₀.₀₃₁₂₅ on Si₀.₅Ge₀.₅(001)", "substrate": "Si0.5Ge0.5", "face": "001", "method": "VASP. Each layer is strained to the substrate's lattice and relaxed in r²SCAN+rVV10. Its band edges are HSE06's, plus the shift that spin–orbit coupling gives the valence edge in r²SCAN. A superlattice of the two, relaxed in r²SCAN, lines them up. An alloy's conduction edge is the centre of its lowest unfolded valley. Its valence edge comes from the centre of its cell's three top levels, split again by the standard three-band formula, with its parents' calculated splitting under this strain and the cell's own strength of spin–orbit coupling.", "check_against_measurements": {"summary": "Against 19 measured junctions on (001), the barrier for holes missed by 0.10 eV on average, which passed narrowly. Most were measured by only one laboratory each, 17 have pure silicon as one side, and only three differ in tin, by up to 10%. The four barriers for electrons all join silicon to alloys with at most 35% germanium, so those in germanium-rich or tin alloys are unchecked, as are junctions of germanium with its tin alloys, the (110) face and the gaps.", "properties": {"barrier for holes": {"bar": "met", "least_change_taken_as_resolved": "0.2 eV"}, "barrier for electrons": {"bar": "missed, with only four measured junctions against the six needed, though those were 0.05 eV off on average", "least_change_taken_as_resolved": "0.2 eV"}}}, "limits": "The atoms are at rest and the interfaces abrupt. Each layer is taken as coherent and uniform, whether or not it could be grown so. This method's gaps are mostly too small, by up to about 0.3 eV in cubic III–V compounds, 0.5 in cubic II–VI ones and 0.9 in ZnO, so it can close a narrow gap that is really open. Against the centre of the top levels in cells of 256 atoms, in r²SCAN without spin–orbit coupling, an alloy's valence edge was mostly within 0.04 eV, but up to 0.12 too low in alloys of very unlike anions, whose highest, partly localised level lay up to 0.18 above it. The small cell also mixes the valleys, so the conduction edge can lie 0.3 eV above the cell's lowest level, and is then uncertain by about 0.1.", "definition": "A barrier is the step in energy that a carrier meets in passing from the first layer into the second, as the mean of the superlattice's two interfaces. For electrons it is the second layer's conduction edge less the first's, and for holes the first layer's valence edge less the second's.", "barriers_eV": {"HSE06": {"electrons": 0.14, "holes": -0.255}, "HSE06 with spin–orbit coupling": {"electrons": 0.14, "holes": -0.291}}, "alignment_as_calculated": "of type II, with electrons in the first layer and holes in the second, whose edges lie 0.66 eV apart, though its smaller barrier is near enough to zero for the method's error to change the type", "first_layer": {"material": "Si0.5625Ge0.4375", "cell": "one special quasirandom structure of 32 atoms", "unstrained_a_by_Vegards_law_A": 5.527, "mean_strain_in_plane_percent": 0.25, "strain_along_growth_axis_percent": -0.34, "mean_tensile_stress_in_plane_GPa": 0.5, "mean_bond_lengths_A": {"Ge–Ge": 2.44, "Si–Ge": 2.399, "Si–Si": 2.361}, "band_gap_eV": {"HSE06": 0.999, "HSE06 with spin–orbit coupling": 0.955}, "HSE06_valleys_above_conduction_edge_eV": {"Δ": [0.08, 0.08, 0.0], "X": [0.19, 0.2, 0.14], "L": [0.54, 0.54, 0.55, 0.53], "Γ": [1.64]}, "splitting_of_top_two_valence_bands_from_its_parents_under_this_strain_eV": 0.023, "small_cells_own_highest_level_above_the_valence_edge_eV": -0.005, "structure_before_relaxing": {"cell_A": [[7.836, 0.0, 0.0], [0.0, 7.836, 0.0], [0.0, 0.0, 11.028]], "symbols": ["Si", "Si", "Ge", "Si", "Si", "Si", "Ge", "Si", "Ge", "Si", "Si", "Si", "Ge", "Ge", "Si", "Ge", "Si", "Si", "Si", "Si", "Si", "Ge", "Si", "Ge", "Ge", "Ge", "Si", "Ge", "Ge", "Ge", "Si", "Ge"], "positions_A": [[0.0, 0.0, 0.689], [1.959, 0.0, 2.068], [1.959, 1.959, 3.446], [0.0, 1.959, 4.825], [0.0, 0.0, 6.203], [1.959, 0.0, 7.582], [1.959, 1.959, 8.96], [0.0, 1.959, 10.339], [0.0, 3.918, 0.689], [1.959, 3.918, 2.068], [1.959, 5.877, 3.446], [0.0, 5.877, 4.825], [0.0, 3.918, 6.203], [1.959, 3.918, 7.582], [1.959, 5.877, 8.96], [0.0, 5.877, 10.339], [3.918, 0.0, 0.689], [5.877, 0.0, 2.068], [5.877, 1.959, 3.446], [3.918, 1.959, 4.825], [3.918, 0.0, 6.203], [5.877, 0.0, 7.582], [5.877, 1.959, 8.96], [3.918, 1.959, 10.339], [3.918, 3.918, 0.689], [5.877, 3.918, 2.068], [5.877, 5.877, 3.446], [3.918, 5.877, 4.825], [3.918, 3.918, 6.203], [5.877, 3.918, 7.582], [5.877, 5.877, 8.96], [3.918, 5.877, 10.339]]}, "structure_after_relaxing": {"cell_A": [[7.836, 0.0, 0.0], [0.0, 7.836, 0.0], [0.0, 0.0, 11.016]], "symbols": ["Si", "Si", "Ge", "Si", "Si", "Si", "Ge", "Si", "Ge", "Si", "Si", "Si", "Ge", "Ge", "Si", "Ge", "Si", "Si", "Si", "Si", "Si", "Ge", "Si", "Ge", "Ge", "Ge", "Si", "Ge", "Ge", "Ge", "Si", "Ge"], "positions_A": [[-0.007, 0.02, 0.712], [1.951, -0.017, 2.043], [1.959, 1.943, 3.442], [-0.016, 1.922, 4.815], [0.021, -0.006, 6.171], [1.952, -0.016, 7.53], [1.929, 1.914, 8.951], [-0.018, 1.922, 10.345], [0.021, 3.896, 0.687], [1.95, 3.935, 2.095], [1.93, 5.893, 3.414], [0.003, 5.915, 4.788], [-0.008, 3.926, 6.142], [1.95, 3.937, 7.584], [1.958, 5.922, 8.923], [0.003, 5.916, 10.314], [3.924, -0.008, 0.739], [5.884, 0.002, 2.07], [5.878, 1.913, 3.471], [3.935, 1.921, 4.817], [3.898, 0.02, 6.198], [5.885, 0.004, 7.557], [5.906, 1.942, 8.978], [3.937, 1.922, 10.346], [3.897, 3.927, 0.715], [5.886, 3.914, 2.128], [5.905, 5.921, 3.443], [3.914, 5.915, 4.788], [3.926, 3.895, 6.172], [5.886, 3.914, 7.614], [5.878, 5.893, 8.95], [3.915, 5.917, 10.315]]}}, "second_layer": {"material": "Si0.34375Ge0.625Sn0.03125", "cell": "one special quasirandom structure of 32 atoms", "unstrained_a_by_Vegards_law_A": 5.603, "mean_strain_in_plane_percent": -1.11, "strain_along_growth_axis_percent": 0.64, "mean_tensile_stress_in_plane_GPa": -1.6, "mean_bond_lengths_A": {"Ge–Ge": 2.432, "Ge–Sn": 2.55, "Si–Ge": 2.394, "Si–Si": 2.362, "Si–Sn": 2.515}, "band_gap_eV": {"HSE06": 0.884, "HSE06 with spin–orbit coupling": 0.805}, "HSE06_valleys_above_conduction_edge_eV": {"Δ": [0.0, 0.0, 0.11], "X": [0.11, 0.11, 0.2], "L": [0.28, 0.27, 0.29, 0.26], "Γ": [1.03]}, "splitting_of_top_two_valence_bands_from_its_parents_under_this_strain_eV": 0.081, "small_cells_own_highest_level_above_the_valence_edge_eV": 0.012, "structure_before_relaxing": {"cell_A": [[7.836, 0.0, 0.0], [0.0, 7.836, 0.0], [0.0, 0.0, 11.324]], "symbols": ["Ge", "Si", "Si", "Ge", "Ge", "Si", "Ge", "Ge", "Ge", "Si", "Ge", "Si", "Ge", "Si", "Ge", "Ge", "Sn", "Ge", "Ge", "Si", "Si", "Ge", "Si", "Ge", "Ge", "Ge", "Si", "Si", "Ge", "Ge", "Ge", "Ge"], "positions_A": [[0.0, 0.0, 0.708], [1.959, 0.0, 2.123], [1.959, 1.959, 3.539], [0.0, 1.959, 4.954], [0.0, 0.0, 6.37], [1.959, 0.0, 7.785], [1.959, 1.959, 9.201], [0.0, 1.959, 10.616], [0.0, 3.918, 0.708], [1.959, 3.918, 2.123], [1.959, 5.877, 3.539], [0.0, 5.877, 4.954], [0.0, 3.918, 6.37], [1.959, 3.918, 7.785], [1.959, 5.877, 9.201], [0.0, 5.877, 10.616], [3.918, 0.0, 0.708], [5.877, 0.0, 2.123], [5.877, 1.959, 3.539], [3.918, 1.959, 4.954], [3.918, 0.0, 6.37], [5.877, 0.0, 7.785], [5.877, 1.959, 9.201], [3.918, 1.959, 10.616], [3.918, 3.918, 0.708], [5.877, 3.918, 2.123], [5.877, 5.877, 3.539], [3.918, 5.877, 4.954], [3.918, 3.918, 6.37], [5.877, 3.918, 7.785], [5.877, 5.877, 9.201], [3.918, 5.877, 10.616]]}, "structure_after_relaxing": {"cell_A": [[7.836, 0.0, 0.0], [0.0, 7.836, 0.0], [0.0, 0.0, 11.277]], "symbols": ["Ge", "Si", "Si", "Ge", "Ge", "Si", "Ge", "Ge", "Ge", "Si", "Ge", "Si", "Ge", "Si", "Ge", "Ge", "Sn", "Ge", "Ge", "Si", "Si", "Ge", "Si", "Ge", "Ge", "Ge", "Si", "Si", "Ge", "Ge", "Ge", "Ge"], "positions_A": [[0.029, 0.006, 0.748], [1.879, 0.026, 2.23], [1.972, 1.971, 3.535], [0.039, 1.978, 4.935], [0.024, -0.022, 6.329], [1.986, -0.007, 7.702], [1.946, 1.968, 9.076], [-0.014, 1.955, 10.554], [0.027, 3.912, 0.74], [1.966, 3.892, 2.15], [1.947, 5.863, 3.554], [-0.015, 5.862, 4.94], [0.028, 3.944, 6.332], [1.949, 3.925, 7.707], [1.949, 5.868, 9.081], [0.023, 5.881, 10.579], [3.897, 0.004, 0.73], [5.959, -0.034, 2.234], [5.859, 1.97, 3.587], [3.877, 1.935, 4.937], [3.892, 0.002, 6.31], [5.847, 0.027, 7.728], [5.891, 1.97, 9.132], [3.936, 2.044, 10.472], [3.89, 3.916, 0.724], [5.868, 3.947, 2.157], [5.885, 5.863, 3.609], [3.929, 5.9, 4.943], [3.892, 3.915, 6.312], [5.892, 3.892, 7.729], [5.888, 5.866, 9.141], [3.898, 5.794, 10.499]]}}, "superlattice_before_relaxing": {"cell_A": [[7.836, 0.0, 0.0], [0.0, 7.836, 0.0], [0.0, 0.0, 33.44]], "symbols": ["Si", "Si", "Ge", "Si", "Si", "Si", "Ge", "Si", "Ge", "Si", "Si", "Si", "Ge", "Ge", "Si", "Ge", "Si", "Si", "Si", "Si", "Si", "Ge", "Si", "Ge", "Ge", "Ge", "Si", "Ge", "Ge", "Ge", "Si", "Ge", "Si", "Si", "Ge", "Si", "Ge", "Si", "Si", "Si", "Si", "Si", "Si", "Si", "Ge", "Ge", "Si", "Ge", "Ge", "Si", "Si", "Ge", "Ge", "Si", "Ge", "Ge", "Ge", "Si", "Ge", "Si", "Ge", "Si", "Ge", "Ge", "Sn", "Ge", "Ge", "Si", "Si", "Ge", "Si", "Ge", "Ge", "Ge", "Si", "Si", "Ge", "Ge", "Ge", "Ge", "Ge", "Si", "Si", "Ge", "Ge", "Si", "Ge", "Si", "Sn", "Ge", "Ge", "Si", "Ge", "Ge", "Si", "Si"], "positions_A": [[7.829, 0.02, 0.712], [1.951, 7.819, 2.043], [1.959, 1.943, 3.442], [7.82, 1.922, 4.815], [0.021, 7.83, 6.171], [1.952, 7.82, 7.53], [1.929, 1.914, 8.951], [7.818, 1.922, 10.345], [0.021, 3.896, 0.687], [1.95, 3.935, 2.095], [1.93, 5.893, 3.414], [0.003, 5.915, 4.788], [7.828, 3.926, 6.142], [1.95, 3.937, 7.584], [1.958, 5.922, 8.923], [0.003, 5.916, 10.314], [3.924, 7.828, 0.739], [5.884, 0.002, 2.07], [5.878, 1.913, 3.471], [3.935, 1.921, 4.817], [3.898, 0.02, 6.198], [5.885, 0.004, 7.557], [5.906, 1.942, 8.978], [3.937, 1.922, 10.346], [3.897, 3.927, 0.715], [5.886, 3.914, 2.128], [5.905, 5.921, 3.443], [3.914, 5.915, 4.788], [3.926, 3.895, 6.172], [5.886, 3.914, 7.614], [5.878, 5.893, 8.95], [3.915, 5.917, 10.315], [7.829, 0.02, 11.729], [1.951, 7.819, 13.059], [1.959, 1.943, 14.458], [7.82, 1.922, 15.832], [0.021, 3.896, 11.703], [1.95, 3.935, 13.111], [1.93, 5.893, 14.431], [0.003, 5.915, 15.804], [3.924, 7.828, 11.755], [5.884, 0.002, 13.087], [5.878, 1.913, 14.487], [3.935, 1.921, 15.833], [3.897, 3.927, 11.732], [5.886, 3.914, 13.145], [5.905, 5.921, 14.46], [3.914, 5.915, 15.804], [0.029, 0.006, 17.272], [1.879, 0.026, 18.754], [1.972, 1.971, 20.059], [0.039, 1.978, 21.46], [0.024, 7.815, 22.853], [1.986, 7.829, 24.226], [1.946, 1.968, 25.6], [7.822, 1.955, 27.078], [0.027, 3.912, 17.264], [1.966, 3.892, 18.674], [1.947, 5.863, 20.078], [7.821, 5.862, 21.465], [0.028, 3.944, 22.857], [1.949, 3.925, 24.231], [1.949, 5.868, 25.605], [0.023, 5.881, 27.103], [3.897, 0.004, 17.254], [5.959, 7.803, 18.759], [5.859, 1.97, 20.112], [3.877, 1.935, 21.462], [3.892, 0.002, 22.834], [5.847, 0.027, 24.252], [5.891, 1.97, 25.656], [3.936, 2.044, 26.996], [3.89, 3.916, 17.248], [5.868, 3.947, 18.681], [5.885, 5.863, 20.134], [3.929, 5.9, 21.468], [3.892, 3.915, 22.836], [5.892, 3.892, 24.253], [5.888, 5.866, 25.666], [3.898, 5.794, 27.023], [0.029, 0.006, 28.549], [1.879, 0.026, 30.031], [1.972, 1.971, 31.336], [0.039, 1.978, 32.737], [0.027, 3.912, 28.541], [1.966, 3.892, 29.951], [1.947, 5.863, 31.355], [7.821, 5.862, 32.742], [3.897, 0.004, 28.531], [5.959, 7.803, 30.036], [5.859, 1.97, 31.389], [3.877, 1.935, 32.739], [3.89, 3.916, 28.526], [5.868, 3.947, 29.958], [5.885, 5.863, 31.411], [3.929, 5.9, 32.745]]}, "superlattice_after_relaxing": {"cell_A": [[7.836, 0.0, 0.0], [0.0, 7.836, 0.0], [0.0, 0.0, 33.44]], "symbols": ["Si", "Si", "Ge", "Si", "Si", "Si", "Ge", "Si", "Ge", "Si", "Si", "Si", "Ge", "Ge", "Si", "Ge", "Si", "Si", "Si", "Si", "Si", "Ge", "Si", "Ge", "Ge", "Ge", "Si", "Ge", "Ge", "Ge", "Si", "Ge", "Si", "Si", "Ge", "Si", "Ge", "Si", "Si", "Si", "Si", "Si", "Si", "Si", "Ge", "Ge", "Si", "Ge", "Ge", "Si", "Si", "Ge", "Ge", "Si", "Ge", "Ge", "Ge", "Si", "Ge", "Si", "Ge", "Si", "Ge", "Ge", "Sn", "Ge", "Ge", "Si", "Si", "Ge", "Si", "Ge", "Ge", "Ge", "Si", "Si", "Ge", "Ge", "Ge", "Ge", "Ge", "Si", "Si", "Ge", "Ge", "Si", "Ge", "Si", "Sn", "Ge", "Ge", "Si", "Ge", "Ge", "Si", "Si"], "positions_A": [[7.837, -0.026, 0.699], [1.96, 7.801, 2.026], [1.963, 1.936, 3.42], [7.821, 1.919, 4.794], [0.02, 7.829, 6.154], [1.954, 7.819, 7.513], [1.932, 1.906, 8.943], [7.817, 1.909, 10.327], [0.025, 3.947, 0.745], [1.971, 3.949, 2.107], [1.947, 5.896, 3.423], [-0.003, 5.917, 4.766], [7.826, 3.925, 6.127], [1.951, 3.936, 7.576], [1.963, 5.929, 8.912], [0.004, 5.933, 10.296], [3.912, 7.828, 0.676], [5.873, 0.002, 2.035], [5.874, 1.904, 3.454], [3.934, 1.915, 4.802], [3.9, 0.025, 6.19], [5.884, 0.006, 7.543], [5.903, 1.935, 8.97], [3.94, 1.919, 10.35], [3.889, 3.923, 0.677], [5.862, 3.909, 2.126], [5.889, 5.926, 3.424], [3.921, 5.92, 4.794], [3.93, 3.89, 6.164], [5.888, 3.912, 7.61], [5.875, 5.901, 8.94], [3.916, 5.924, 10.316], [7.827, 0.024, 11.738], [1.946, 7.826, 13.075], [1.937, 1.974, 14.455], [7.817, 1.957, 15.871], [0.025, 3.897, 11.644], [1.921, 3.935, 13.071], [1.901, 5.869, 14.407], [0.018, 5.883, 15.847], [3.928, 7.83, 11.775], [5.89, 0.003, 13.119], [5.901, 1.953, 14.48], [3.941, 2.043, 15.772], [3.899, 3.931, 11.731], [5.921, 3.923, 13.104], [5.931, 5.892, 14.466], [3.898, 5.799, 15.722], [0.03, -0.004, 17.262], [1.874, 0.02, 18.756], [1.969, 1.972, 20.053], [0.04, 1.979, 21.462], [0.025, 7.814, 22.859], [1.987, 7.828, 24.234], [1.948, 1.967, 25.611], [7.822, 1.954, 27.086], [0.022, 3.924, 17.252], [1.965, 3.895, 18.665], [1.948, 5.86, 20.081], [7.822, 5.859, 21.471], [0.028, 3.943, 22.866], [1.951, 3.923, 24.241], [1.951, 5.867, 25.616], [0.023, 5.881, 27.116], [3.895, 0.009, 17.257], [5.963, 7.794, 18.761], [5.861, 1.968, 20.109], [3.875, 1.934, 21.458], [3.89, 0.003, 22.837], [5.844, 0.026, 24.26], [5.888, 1.97, 25.668], [3.935, 2.044, 27.014], [3.895, 3.91, 17.238], [5.868, 3.952, 18.683], [5.884, 5.861, 20.142], [3.927, 5.899, 21.473], [3.891, 3.912, 22.84], [5.889, 3.89, 24.263], [5.885, 5.865, 25.679], [3.896, 5.792, 27.044], [0.029, 0.008, 28.563], [1.873, 0.029, 30.052], [1.963, 1.968, 31.367], [0.038, 1.959, 32.79], [0.029, 3.91, 28.552], [1.957, 3.889, 29.978], [1.937, 5.866, 31.378], [7.817, 5.877, 32.784], [3.896, 0.005, 28.555], [5.964, 7.805, 30.058], [5.867, 1.972, 31.417], [3.877, 1.933, 32.755], [3.887, 3.914, 28.551], [5.876, 3.944, 29.977], [5.895, 5.86, 31.426], [3.933, 5.9, 32.742]]}, "run_times": ["r²SCAN+rVV10 relaxation of a strained layer in VASP, 2 runs (32 atoms): 1,330 to 1,417 s each on 16 vCPUs (AMD EPYC).", "r²SCAN and HSE06 levels of a strained layer in VASP, 2 runs (32 atoms): 1,270 to 2,283 s each on 16 vCPUs (AMD EPYC).", "r²SCAN levels of a strained layer, without and with spin–orbit coupling, in VASP, 2 runs (32 atoms): 476 to 920 s each on 16 vCPUs (AMD EPYC, Intel Xeon).", "r²SCAN relaxation of the superlattice in VASP (96 atoms): 3,152 s on 60 vCPUs (AMD EPYC)."]}